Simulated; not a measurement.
{"formula": "Dy2O3", "space_group": "Ia-3", "property": "a dopant's or impurity's charge states, levels and formation energy", "of": {"defect": "Ba on Dy's site", "site": ["Dy", "8a", 0, 0, 0]}, "series": ["Guests on Dy's site in Dy2O3 (Ia-3)", "Ba on Dy's site in different crystals"], "results": {"r²SCAN": {"method": {"name": "r²SCAN supercell at one k-point, searched from several starting structures in PBEsol, corrected for its size, and set against HSE06's band edges, with the energies of the states that are stable or nearly so from a larger supercell of 160 atoms", "program": "VASP 6.6.1 for the supercells and the alignment of the band edges, and our DFT code for the host's permittivities, gap in HSE06 and competing phases, with our own scripts for the search, the relaxations and the size correction", "known_error": "As it's run here, 23 levels of single acceptors were 0.20 eV from measured ones on average, or 48% of their mean depth, and mostly too deep. It gave no value for 1 more, which may be the harder ones. The tests of the method as it's run here weren't blind: the calculation, and our rules for which values count, were refined after results on those cases had been seen, though nothing was fitted to them. With earlier builds and no larger supercell, a blind test missed our pass mark on 15 acceptors, whose depths were 0.20 eV from measured ones on average (75% of the mean depth), and mostly too large. Localised holes have come out as much as 0.8 eV too deep, which for Zn in Ga₂O₃ was 108% of the measured depth. Formation energies were checked only for 8 interstitial 3d metals in Si, and were 0.43 eV (16%) from measured ones on average, and mostly too low.", "formation_energies": "They are VASP's, all lowered by 0.35 eV, which is our DFT code's difference from it on single points at a charge of −1, each with its own elements. That is because VASP's PAW files here are lighter. For these runs in our DFT code, VASP's structures were stretched evenly by 0.67% in length, to its own lattice for this crystal. The codes' difference can change with the guest's valence and bonds, so at another charge most of that shift may not apply."}, "values": {"host_band_gap_in_HSE06_eV": 5.45, "stable_charges": [1, 0, -1], "transition_levels": [{"charges": "+1/0", "above_valence_band_eV": null, "below_conduction_band_eV": null}, {"charges": "0/-1", "rests_on": "the carrier's orbital in the distorted cell without it, which avoids self-interaction", "above_valence_band_eV": 1.11, "below_conduction_band_eV": 4.34, "kind": "hole localised at the defect"}], "formation_energy_with_fermi_level_at_valence_band_top_eV": {"+1": 1.77, "0": 2.28, "-1": 3.38}, "formation_energy_with_fermi_level_in_mid_gap_eV": 0.66, "growth_for_these_energies": {"favours_the_defect": "most", "chemical_potentials_from_elements_at_0_K_eV": {"Ba": -4.64, "Dy": -7.83}, "in_equilibrium_with": ["O₂ gas at 1000 K and 1 bar", "solid BaDy₂O₄ from the Materials Project"]}, "unpaired_electrons_outside_4f_shells": {"+1": 0, "0": 1, "-1": 0}, "capture_of_a_carrier": {"charge_before": 0, "captures": "electron", "zero_phonon_line_eV": 4.35, "relaxation_energy_eV": 1.13, "mean_phonon_energy_meV": 49, "huang_rhys_factor": 23.0, "classical_barrier_to_nonradiative_capture_eV": 2.3, "emission_peak_if_radiative_eV": 3.22, "emission_width_at_300_K_eV": 0.64}, "further_charges_may_be_stable": true}, "bader_charges": {"method": "Bader's partition of r²SCAN's density in our DFT code, on VASP's structures and spins, in units of e. They are usually much smaller than formal charges. For these runs in our DFT code, VASP's structures were stretched evenly by 0.67% in length, to its own lattice for this crystal.", "by_the_cell's_charge": {"+1": {"guest": 1.53, "atom_that_it_replaces": 2.17, "nearest_neighbours": [{"element": "O", "count": 6, "mean_charge": -1.32, "in_the_perfect_crystal": -1.44}]}, "−1": {"guest": 1.51, "atom_that_it_replaces": 2.17, "nearest_neighbours": [{"element": "O", "count": 6, "mean_charge": -1.43, "in_the_perfect_crystal": -1.44}]}}}, "second_code": {"method": "Our DFT code repeated the stable states in r²SCAN as single points on VASP's structures and spins, with its own PAW files and its own energies of the elements. It then searched each for a lower electronic state, with the spin free and the atoms held. The structures, the band edges, any change in a larger supercell and any hydrogen-like estimate are taken from the first calculation, so those aren't checked. For these runs in our DFT code, VASP's structures were stretched evenly by 0.67% in length, to its own lattice for this crystal. For a localised carrier only the closed shell at its structure was repeated, since its energy is taken from that.", "levels_above_valence_band": {"(0/−1)": {"VASP_eV": 1.11, "dft_eV": 1.05, "difference_as_percent_of_the_gap": -1.0}}, "formation_energy_from_the_elements_in_mid_gap": {"VASP_eV": 4.2, "dft_eV": 3.85, "difference_as_percent": -8.4}, "search_by_charge": {"+1": "It found no state more than 0.05 eV lower.", "−1": "It found no state more than 0.05 eV lower."}}}, "HSE06": {"method": {"name": "HSE06 supercell at one k-point, with the atoms relaxed from where r²SCAN left them after a search in PBEsol, and also from where the other hybrid did, and corrected for its size, with r²SCAN's changes of energy in a larger supercell of 160 atoms", "program": "Our DFT code, after the semilocal runs in VASP 6.6.1, with our own scripts for the search, the relaxations and the size correction", "known_error": "As it's run here, 22 levels of single acceptors were 0.12 eV from measured ones on average, or 29% of their mean depth. It gave no value for 2 more, which may be the harder ones. The tests of the method as it's run here weren't blind: the calculation, and our rules for which values count, were refined after results on those cases had been seen, though nothing was fitted to them. It usually binds a localised hole less deeply than the study in r²SCAN does."}, "values": {"host_band_gap_eV": 5.46, "stable_charges": [1, -1], "transition_levels": [{"charges": "+1/-1", "above_valence_band_eV": 0.86, "below_conduction_band_eV": 4.6}], "further_charges_may_be_stable": true}}, "DD-RSH-CAM": {"method": {"name": "DD-RSH-CAM supercell at one k-point, with the atoms relaxed from where r²SCAN left them after a search in PBEsol, and also from where the other hybrid did, and corrected for its size, with r²SCAN's changes of energy in a larger supercell of 160 atoms", "program": "Our DFT code, after the semilocal runs in VASP 6.6.1, with our own scripts for the search, the relaxations and the size correction", "known_error": "As it's run here, 20 levels of single acceptors were 0.53 eV from measured ones on average, or 122% of their mean depth, and mostly too deep. We count that as a miss. It gave no value for 4 more, which may be the harder ones. The tests of the method as it's run here weren't blind: the calculation, and our rules for which values count, were refined after results on those cases had been seen, though nothing was fitted to them. Localised holes have come out over 1 eV too deep, which for Li in MgO is over 150% of the measured depth."}, "values": {"host_band_gap_eV": 6.73, "stable_charges": [1, -1], "further_charges_may_be_stable": true, "transition_levels": [{"charges": "+1/-1", "above_valence_band_eV": 1.83, "below_conduction_band_eV": 4.89}]}}}, "formation_energy_from_the_elements_in_mid_gap": {"about": "The guest comes from its element at 0 K, and any atom that it replaces returns to its own, so no compound limits their chemical potentials. The Fermi level is in the middle of HSE06's gap, and each method has its own lowest charge there. The elements have r²SCAN's structures and magnetic orders in each method, but for weak moments and moves worth under 0.05 eV, and any change that r²SCAN found in a larger supercell is added in each. Unless it's noted otherwise, the r²SCAN and rev-vdW-DF2 values are VASP's, shifted by our DFT code's difference from it on single points in r²SCAN. The HSE06 value comes from the same code and supercells as its levels, with no dispersion forces. The rev-vdW-DF2 value comes from single points in VASP on r²SCAN's structures and spins, at each charge within 0.5 eV of the lowest in r²SCAN. HSE06's and rev-vdW-DF2's formation energies haven't been checked against measurements. The shift of VASP's values is 0.35 eV downwards. The 4f electrons of Dy are held in the core, in the metal too, which may move all these values alike by some tenths of an eV.", "r²SCAN": {"program": "VASP, shifted towards our DFT code", "charge": -1, "energy_eV": 3.85}, "HSE06": {"no_value": "It isn't settled in this method."}, "rev-vdW-DF2": {"program": "VASP, shifted towards our DFT code", "charge": -1, "energy_eV": 3.49}, "agreement": {"on_the_sign": "they agree", "spread_eV": 0.36, "spread_as_percent_of_the_mean_size": 10}}, "explaining_quantities": {"about": "These are for the first supercell, and the charges that came out stable, except those whose energy is only an estimate. Each functional relaxes from the last one's structure, and stops once it's predicted to gain under 8 meV more (16 in r²SCAN, after its first step), so distances may be a few hundredths of an Å off its own minimum, or still the last one's. One k-point can split bonds that should be equal, by as much as 6% for a soft centre in a narrow gap, and so a splitting of that size doesn't show a real distortion. A guest's move off its site may be false too. Orbitals are Kohn–Sham ones at the supercell's one k-point, which misses the band edges, and count from that functional's own valence-band top with no correction for the cell's charge, so they aren't transition levels. The nearest atoms needn't all be bonded.", "host_band_edges_on_r²SCAN's_structure_with_the_mean_potentials_aligned": {"r²SCAN": {"valence_band_top_eV": 0.0, "conduction_band_bottom_eV": 4.52}, "HSE06": {"valence_band_top_eV": -0.75, "conduction_band_bottom_eV": 4.7}}, "host_static_permittivity_in_r²SCAN_principal_values": [12.7, 12.7, 12.7], "r²SCAN": {"moments_and_shares": "within VASP's atomic spheres", "nearest_atoms_of_the_replaced_atom_Å": {"O": [2.28, 2.28, 2.28, 2.28, 2.28, 2.28]}, "by_charge": {"+1": {"nearest_atoms_Å": {"O": [2.55, 2.56, 2.56, 2.58, 2.59, 2.87]}, "guest_off_its_site_Å": 0.16, "largest_move_of_a_host_atom_Å": 1.06, "the_cell's_moment_μB": 0, "highest_filled_orbital": {"eV": 0.05, "percent_on_the_guest": 2}, "lowest_empty_orbital": {"eV": 3.14, "percent_on_the_guest": 2}}, "0": {"nearest_atoms_Å": {"O": [2.56, 2.56, 2.56, 2.57, 2.58, 2.65]}, "guest_off_its_site_Å": 0.06, "largest_move_of_a_host_atom_Å": 0.49, "percent_of_the_trapped_carrier_on_the_guest": 1}, "-1": {"no_atom_moved_in_this_functional": true, "nearest_atoms_Å": {"O": [2.55, 2.56, 2.56, 2.56, 2.56, 2.56]}, "guest_off_its_site_Å": 0.02, "largest_move_of_a_host_atom_Å": 0.3, "the_cell's_moment_μB": 0, "highest_filled_orbital": {"eV": 0.15, "percent_on_the_guest": 4}, "lowest_empty_orbital": {"eV": 5.02, "percent_on_the_guest": 1}}}}, "HSE06": {"moments_and_shares": "Hirshfeld's and Voronoi's, in our DFT code", "nearest_atoms_of_the_replaced_atom_Å": {"O": [2.28, 2.28, 2.28, 2.28, 2.28, 2.28]}, "by_charge": {"+1": {"nearest_atoms_Å": {"O": [2.55, 2.56, 2.57, 2.89]}, "guest_off_its_site_Å": 0.16, "largest_move_of_a_host_atom_Å": 1.07, "the_cell's_moment_μB": 0, "highest_filled_orbital": {"eV": 0.05, "percent_on_the_guest": 3}, "lowest_empty_orbital": {"eV": 4.95, "percent_on_the_guest": 5}}, "-1": {"nearest_atoms_Å": {"O": [2.53, 2.53]}, "guest_off_its_site_Å": 0.01, "largest_move_of_a_host_atom_Å": 0.27, "the_cell's_moment_μB": 0, "highest_filled_orbital": {"eV": 0.17, "percent_on_the_guest": 5}, "lowest_empty_orbital": {"eV": 5.98, "percent_on_the_guest": 1}}}}, "DD-RSH-CAM": {"moments_and_shares": "Hirshfeld's and Voronoi's, in our DFT code", "nearest_atoms_of_the_replaced_atom_Å": {"O": [2.28, 2.28, 2.28, 2.28, 2.28, 2.28]}, "by_charge": {"+1": {"nearest_atoms_Å": {"O": [2.52, 2.53, 2.53, 2.55, 2.55, 2.92]}, "guest_off_its_site_Å": 0.14, "largest_move_of_a_host_atom_Å": 1.09, "the_cell's_moment_μB": 0, "highest_filled_orbital": {"eV": 0.08, "percent_on_the_guest": 4}, "lowest_empty_orbital": {"eV": 6.71, "percent_on_the_guest": 9}}, "-1": {"nearest_atoms_Å": {"O": [2.53, 2.53, 2.53, 2.53, 2.53, 2.53]}, "guest_off_its_site_Å": 0.01, "largest_move_of_a_host_atom_Å": 0.27, "the_cell's_moment_μB": 0, "highest_filled_orbital": {"eV": 0.2, "percent_on_the_guest": 6}, "lowest_empty_orbital": {"eV": 7.29, "percent_on_the_guest": 1}}}}}, "structure": {"host": {"relaxed_in": "r²SCAN", "relaxed_by": "VASP 6.6.1", "cell": {"a": 10.599}, "sites": [["Dy", "8a", 0, 0, 0], ["Dy", "24d", 0.2823, 0, 0.25], ["O", "48e", 0.0986, 0.1412, 0.6295]], "starting_structure": "a calculated one from the Materials Project"}, "defect_in_r²SCAN": {"supercell_vectors_Å": [[0.0, 0.0, -10.599], [0.0, 10.599, 0.0], [10.599, 0.0, 0.0]], "the_16_nearest_atoms_from_the_guest_by_charge_Å": {"+1": [["O", 1.36, -1.31, 1.72], ["O", -1.62, 1.2, -1.58], ["O", -1.68, -1.49, 1.24], ["O", -1.35, 1.58, 1.52], ["O", 1.2, -1.77, -1.45], ["O", 1.49, 1.37, -2.04], ["Dy", 2.6, -2.48, 0.12], ["Dy", -0.31, 2.79, -2.25], ["Dy", -2.84, 2.27, 0.06], ["Dy", -2.45, -0.05, 2.71], ["Dy", -0.13, -2.75, 2.4], ["Dy", 2.46, -0.45, -2.79], ["O", 3.51, 1.24, 1.0], ["Dy", 2.59, 3.0, 0.05], ["O", 1.1, 1.45, -3.53], ["Dy", 2.87, -0.14, 2.75]], "0": [["O", -1.68, -1.44, 1.29], ["O", -1.24, 1.68, 1.48], ["O", -1.48, 1.3, -1.64], ["O", 1.66, 1.53, -1.23], ["O", 1.48, -1.23, 1.71], ["O", 1.46, -1.68, -1.44], ["Dy", -0.05, -2.65, 2.42], ["Dy", -2.68, 2.4, -0.01], ["Dy", -2.36, 0.07, 2.72], ["Dy", 2.35, 0.11, -2.73], ["Dy", 0.02, 2.75, -2.33], ["Dy", 2.76, -2.4, 0.21], ["Dy", -2.68, -2.95, 0.08], ["Dy", -3.01, 0.08, -2.62], ["O", -1.0, -3.65, -1.31], ["Dy", 0.04, -2.64, -3.02]], "-1": [["O", -1.27, 1.66, 1.47], ["O", 1.47, -1.27, 1.66], ["O", 1.66, 1.47, -1.28], ["O", 1.24, -1.67, -1.49], ["O", -1.67, -1.49, 1.24], ["O", -1.49, 1.24, -1.68], ["Dy", -2.38, 0.02, 2.67], ["Dy", 2.68, -2.38, 0.02], ["Dy", -2.7, 2.35, -0.04], ["Dy", 0.02, 2.68, -2.38], ["Dy", -0.04, -2.7, 2.35], ["Dy", 2.36, -0.04, -2.7], ["Dy", 2.99, -0.05, 2.65], ["Dy", -0.05, 2.65, 2.99], ["Dy", 2.65, 2.99, -0.05], ["Dy", -2.67, -3.01, 0.02]]}}}, "notes": {"on all the methods": ["Charges from +1 to −1 were calculated, in a supercell of 80 atoms whose images lie 10.6 Å apart. There, at one mean-value k-point, away from Γ, VASP relaxed 60 defect structures with PBEsol, and then, with r²SCAN, the best at each charge that the defect held. A relaxation stops, often at its first step in the second functional, once it is predicted to gain under 4 meV more in the first or 8 meV in the second (16 after its first step), and that gain is counted. One that runs out of steps may have up to 50 meV left. The size correction (after Kumagai and Oba) uses a static permittivity of 12.7. Of the structures in PBEsol, 4 began from random distortions on the reported site, at a charge of −1. Where PBEsol left other forms near the best there, the lowest few were relaxed in r²SCAN too. Last, at +1, eight in PBEsol began with two of the host's O atoms joined, which led to a lower state at a charge of +1. That stage, with its finds carried to nearby charges, lowered the first supercell's own state by 1.38 eV at +1. Each of two sites of Dy had its own search through the charges. The numbers here are for the site Dy1, on which the defect costs least in r²SCAN, to within 0.05 eV, at a charge of 0.", "The levels on the other site are only for information, and are from r²SCAN's energies in the first supercell, counted from HSE06's valence-band top. On Dy2 it costs 0.24 eV more in mid-gap, and has (+2/0) unsettled at 0.35 eV; (0/−1) at 1.19 eV.", "This Ba has no valence electron left to give once the defect's charge is −1, so at +1 the further holes are on the host's atoms.", "Only the nearest neighbours are listed, so longer bonds may be left out.", "An element's sites are numbered in the order in which the structure lists them.", "Every value leaves out spin–orbit coupling, which in r²SCAN narrows the host's gap by 0.02 eV (0%).", "The host was relaxed with its symmetry kept. On a coarser k-mesh that both codes took, VASP's gap with the supercell's PAW files differs from our DFT code's in HSE06 by +0.041 eV (+0.7%), and in DD-RSH-CAM by +0.044 eV (+0.7%). The conduction-band bottom is set by our DFT code's gap, so depths below it from VASP's cells would change by as much against VASP's own.", "DD-RSH-CAM's share of exact exchange comes from the electronic permittivity in r²SCAN, and wasn't made self-consistent. Fitted to the screening in the random-phase approximation on r²SCAN's bands, its inverse range is 1.41 Å⁻¹.", "The search can still miss a lower structure. In 91 settled defects of a random sample, twelve further random starting structures at each charge that they held lowered the least energy at some Fermi level by over 0.1 eV in 11, in r²SCAN's first supercell. The median of those falls was 0.4 eV (17% of the gap), and the largest 1.9 eV. Counting unstable charges too, 27 of 424 states fell by over 0.1 eV. This record's values include no such further random structures.", "Our DFT code ran the hybrids, and any G₀W₀, on VASP's lattice, where its own r²SCAN has this crystal under a pressure of 3.3 GPa. ", "To scale any error here, 0.1 eV is 1.8% of this crystal's gap in HSE06. The tests and other runs of ours that the methods' notes cite mostly used earlier builds of the programs."], "on r²SCAN": ["Aligned by the mean electrostatic potential, HSE06's valence-band top lies 0.75 eV below r²SCAN's, and its conduction-band bottom 0.18 eV above r²SCAN's, whose gap is 4.52 eV with the supercell's settings. The 4f electrons of Dy are held in the core, so any band edge, level or trapping that they would bring is left out. Unless it is said below, a deep level stays put while those edges move, so its depth changes by that edge's shift.", "With r²SCAN, VASP also relaxed the states that are stable or nearly so in a larger supercell, of 160 atoms whose images lie 15.0 Å apart, and corrected them likewise. That changed their energies by +0.03 eV at +1, +0.04 eV at 0 with the hole trapped, +0.04 eV at 0 with the hole trapped in another way and 0.00 eV at −1. The results include those changes, while the structures and the relaxation that follows a capture are the first cell's. Any other charge takes the change of the nearest one that was repeated without a trapped carrier. Counting from the valence-band top, the first cell alone gave (+1/0) unsettled at 0.50 eV; (0/−1) at 1.15 eV.", "The level (+1/0) isn't settled, since if the localised hole comes out too deep, it comes out too near the valence band. The crossing (+1/−1) doesn't depend on that, and lies 0.81 eV above the valence-band top. At the level (0/−1) the hole is localised on a pair of O that were 2.80 Å apart. Its energy is taken from the orbital that it empties, in the distorted cell with that orbital filled, since r²SCAN would spread it out, and moves with the valence-band top from r²SCAN to HSE06.", "At a charge of −1, it has 6 O at 2.56 Å, where Dy had 6 O at 2.28 Å. At a charge of +1, it has 6 O at 2.55 to 2.87 Å, where Dy had 6 O at 2.28 Å, and one O atom has moved 1.1 Å away from the defect's site, and two O have formed a bond of 1.54 Å. At a charge of 0 the defect has the localised hole. It is shared by two O, which close from 2.80 to 2.47 Å and hold 44% and 33% of its orbital.", "At a charge of 0 the defect can capture an electron from the conduction-band bottom, which frees 4.35 eV. The atoms then move, by 3.5 amu^½ Å in mass-weighted distance, and give 1.13 eV to phonons, so the emission peaks at 3.22 eV. Of that relaxation, 0.29 eV is the correction for the cell's size, mostly for the ions' polarisation beyond it. The motion and its forces are only those within the cell. By the forces that set off that motion, the phonons' mean energy is 49 meV, and so the Huang–Rhys factor is 23. That makes the band 0.55 eV wide at half its height in the cold, and 0.64 eV at 300 K. The two states' parabolas cross 2.3 eV up, which is the classical barrier to capture without light. Any error in HSE06's gap passes into these energies. Stiff modes rule the phonons' mean energy, so the Huang–Rhys factor is a lower bound. In our tests of an earlier version of this method in GaN, emission peaks were 0.15 to 0.9 eV too low, or 4 to 26% of its gap.", "By this method a hole also traps itself in the perfect crystal, by 0.48 eV, so no more than the rest of its depth binds it to the defect.", "These numbers aren't settled, and are only for information. Counted from the valence-band top, the runs put the level (+1/0) at 0.51 eV.", "O₂ is taken as no richer than at 1000 K and 1 bar, and all else is at 0 K. With the Fermi level less than 2.07 eV below the conduction-band bottom its energy is below zero, so it would form until it had pushed the Fermi level back.", "The charge 0 is stable by only 0.30 eV, which is within this method's error, so it may not be stable at all. HSE06 often makes so wide a gap too narrow, by a few tenths of an eV or, in the widest, by over 2 eV, so levels may lie further from one edge or both than is given, and one just inside the true gap may be missed. The edges' error also passes into the formation energies of charged states, and of those with a shallow or localised carrier.", "The search didn't go past a charge of +1, at which two O are bonded to each other. Such a state can often take a further hole, so a higher charge may be stable.", "The chemical potentials rest on energies at 0 K in r²SCAN, by our DFT code, of the elements, the host and any competing phases, each relaxed within its symmetry and searched for lower magnetic states in small cells. Those phases were picked from lists of known and predicted crystals by earlier calculations and learned potentials' estimates, so one may have been missed. Unmeasured cells that seem to be only the host with a little of the guest weren't counted.", "In our DFT code's runs too the 4f electrons of Dy were held in the core, which can put a potential that is counted from the metal some tenths of an eV off.", "Between the charges +1 and −1 this Ba's Bader charge changes by only 0.02 e, so the carriers that make that difference probably lie mostly on the host's atoms."], "on HSE06": ["Our DFT code then relaxed the perfect cell and five of the defect's structures in HSE06, on the same lattice. The perfect cell's atoms hardly moved. The valence-band top and the gap of 5.46 eV are HSE06's by our DFT code for the crystal's own cell, whose atoms were relaxed likewise, but on a k-mesh and with its symmetry kept. That widened the gap by 0.01 eV. The 4f electrons of Dy are held in the core, so any band edge, level or trapping that they would bring is left out.", "At each structure's end our DFT code searched for a lower electronic state, with the net spin free. The atoms were held in that search, so it can miss a state that is lower only once they have moved. For the states that count it found none more than 0.03 eV lower.", "At a charge of 0 the defect was also relaxed from the structure and spin that it has in DD-RSH-CAM, which gave no clearly lower state that it holds tightly.", "With r²SCAN, VASP also relaxed the states that are stable or nearly so in a larger supercell, of 160 atoms whose images lie 15.0 Å apart, and corrected them likewise. That changed their energies by +0.03 eV at +1, +0.04 eV at 0 and 0.00 eV at −1. HSE06 wasn't run in that cell, and its energies at those charges are given the same changes. Any other charge takes the change of the nearest one that was repeated without a trapped carrier. Where its own hole is spread and not trapped, that state takes the change of the one without it.", "As the Fermi level rises through the gap, the defect's charge goes from +1 to −1. (+1/−1) lies 0.86 eV above the valence-band top and 4.60 eV below the conduction-band bottom. It takes more than one electron at once (negative U), and there the charge 0 lies 0.14 eV higher.", "Counting from the valence-band top, the study from r²SCAN's energies, in HSE06's gap of 5.45 eV on r²SCAN's structure, has (+1/0) unsettled at 0.51 eV; (0/−1) at 1.11 eV. That study's energy at a charge of 0 isn't plain r²SCAN's, whose self-interaction tends to spread a carrier. The trapped hole's energy is taken from its orbital, as calculated in the same structure without that carrier.", "The defect's own relaxation in HSE06 gained 0.06 eV at +1, 0.03 eV at 0 and 0.01 eV at −1. With self-interaction taken out, the study in r²SCAN traps a hole 1.11 eV from the valence-band top, at a charge of 0. Methods can differ by half an eV or more on such a carrier, even on one structure.", "The following capture's numbers are only for information, and aren't settled, since one of its two states isn't counted as stable. At a charge of 0 the defect can capture an electron from the conduction-band bottom, which frees 4.74 eV. The atoms then move, by 3.7 amu^½ Å in mass-weighted distance, and give 1.25 eV to phonons, so the emission peaks at 3.49 eV. Of that relaxation, 0.29 eV is the correction for the cell's size, mostly for the ions' polarisation beyond it. The motion and its forces are only those within the cell. By the forces that set off that motion, the phonons' mean energy is 50 meV, and so the Huang–Rhys factor is 25. That makes the band 0.59 eV wide at half its height in the cold, and 0.68 eV at 300 K. The two states' parabolas cross 2.4 eV up, which is the classical barrier to capture without light. Any error in HSE06's gap passes into these energies. This capture is at the level (0/−1), 0.72 eV above the valence-band top and 4.74 eV below the conduction-band bottom. That isn't among the levels above, since the state at a charge of 0 misses being stable by 0.14 eV where it comes nearest. In that state, with one unpaired electron and 88% of the atoms' spin on two O, it has 6 O at 2.52 to 2.64 Å, where Dy had 6 O at 2.28 Å.", "HSE06 often makes so wide a gap too narrow, by a few tenths of an eV or, in the widest, by over 2 eV, so levels may lie further from one edge or both than is given, and one just inside the true gap may be missed.", "The search didn't go past a charge of +1, at which two O are bonded to each other. Such a state can often take a further hole, so a higher charge may be stable."], "on DD-RSH-CAM": ["Our DFT code then relaxed the perfect cell and five of the defect's structures in DD-RSH-CAM, on the same lattice. The perfect cell's atoms hardly moved. The valence-band top and the gap of 6.73 eV are DD-RSH-CAM's by our DFT code for the crystal's own cell, whose atoms were relaxed likewise, but on a k-mesh and with its symmetry kept. That narrowed the gap by 0.01 eV. The 4f electrons of Dy are held in the core, so any band edge, level or trapping that they would bring is left out. DD-RSH-CAM's share of exact exchange falls from 100% at short range to 25% at long range, which is the inverse of the crystal's electronic permittivity, and is half way between at 0.3 Å.", "At each structure's end our DFT code searched for a lower electronic state, with the net spin free. The atoms were held in that search, so it can miss a state that is lower only once they have moved. For the states that count it found none more than 0.03 eV lower.", "At a charge of 0 the defect was also relaxed from the structure and spin that it has in HSE06, which gave no clearly lower state that it holds tightly.", "With r²SCAN, VASP also relaxed the states that are stable or nearly so in a larger supercell, of 160 atoms whose images lie 15.0 Å apart, and corrected them likewise. That changed their energies by +0.03 eV at +1, +0.04 eV at 0 and 0.00 eV at −1. DD-RSH-CAM wasn't run in that cell, and its energies at those charges are given the same changes. Any other charge takes the change of the nearest one that was repeated without a trapped carrier. Where its own hole is spread and not trapped, that state takes the change of the one without it.", "As the Fermi level rises through the gap, the defect's charge goes from +1 to −1. (+1/−1) lies 1.83 eV above the valence-band top and 4.89 eV below the conduction-band bottom. It takes more than one electron at once, but there the charge 0 lies 0.02 eV higher, so near that a negative U isn't shown.", "Counting from the valence-band top, the study from r²SCAN's energies, in HSE06's gap of 5.5 eV, has (+1/0) unsettled at 0.51 eV; (0/−1) at 1.11 eV. That puts (0/−1) 4.35 eV below HSE06's conduction-band bottom. That study's energy at a charge of 0 isn't plain r²SCAN's, whose self-interaction tends to spread a carrier. The trapped hole's energy is taken from its orbital, as calculated in the same structure without that carrier.", "At a charge of −1, it has 6 O at 2.53 Å, where Dy had 6 O at 2.28 Å. At a charge of +1, it has 6 O at 2.52 to 2.92 Å, where Dy had 6 O at 2.28 Å, and one O atom has moved 1.1 Å away from the defect's site, and two O have formed a bond of 1.46 Å.", "The defect's own relaxation in DD-RSH-CAM gained 0.10 eV at +1, 0.65 eV at 0 and 0.01 eV at −1. With self-interaction taken out, the study in r²SCAN traps a hole 1.11 eV from the valence-band top, at a charge of 0. Methods can differ by half an eV or more on such a carrier, even on one structure.", "The following capture's numbers are only for information, and aren't settled, since one of its two states isn't counted as stable. At a charge of 0 the defect can capture an electron from the conduction-band bottom, which frees 4.91 eV. The atoms then move, by 3.4 amu^½ Å in mass-weighted distance, and give 1.17 eV to phonons, so the emission peaks at 3.74 eV. Of that relaxation, 0.31 eV is the correction for the cell's size, mostly for the ions' polarisation beyond it. The motion and its forces are only those within the cell. By the forces that set off that motion, the phonons' mean energy is 46 meV, and so the Huang–Rhys factor is 25. That makes the band 0.55 eV wide at half its height in the cold, and 0.65 eV at 300 K. The two states' parabolas cross 3.0 eV up, which is the classical barrier to capture without light. Any error in DD-RSH-CAM's gap passes into these energies. This capture is at the level (0/−1), 1.82 eV above the valence-band top and 4.91 eV below the conduction-band bottom. That isn't among the levels above, since the state at a charge of 0 misses being stable by 0.02 eV where it comes nearest. In that state, with one unpaired electron and 82% of the atoms' spin on one O, it has 6 O at 2.46 to 2.58 Å, where Dy had 6 O at 2.28 Å.", "In our tests on oxides of Zn, Cd or main-group metals, DD-RSH-CAM's gap was usually wider than the measured one, in nine of them by 0.7 eV on average. So this gap may be too wide, and levels may lie nearer one edge or both than is given."]}, "run_times": ["HSE06 single point, with a search for lower states, in our DFT code, 2 runs (80 atoms): 390 to 441 s each on 8 vCPUs (AMD EPYC, Intel Xeon).", "HSE06 relaxation, with a search for lower states, in our DFT code, 6 runs (80 atoms): 262 to 3,103 s each on 8 vCPUs (AMD EPYC, Intel Xeon).", "HSE06 band edges of the host in our DFT code (40 atoms): 62 s on 16 vCPUs (AMD EPYC).", "HSE06 relaxation of the host's own cell in our DFT code (40 atoms): 125 s on 8 vCPUs (AMD EPYC).", "HSE06 band edges of the host in our DFT code (40 atoms): 200 s on 8 vCPUs (Intel Xeon).", "DD-RSH-CAM single point, with a search for lower states, in our DFT code, 2 runs (80 atoms): 235 to 574 s each on 8 vCPUs (AMD EPYC).", "DD-RSH-CAM relaxation, with a search for lower states, in our DFT code, 6 runs (80 atoms): 232 to 5,565 s each on 8 vCPUs (AMD EPYC, Intel Xeon).", "DD-RSH-CAM band edges of the host in our DFT code (40 atoms): 78 s on 16 vCPUs (AMD EPYC).", "DD-RSH-CAM relaxation of the host's own cell in our DFT code (40 atoms): 244 s on 8 vCPUs (AMD EPYC).", "DD-RSH-CAM band edges of the host in our DFT code (40 atoms): 572 s on 8 vCPUs (Intel Xeon).", "HSE06 single point of a reference in our DFT code, 2 runs (1 to 2 atoms): 19 to 31 s each on 8 vCPUs (AMD EPYC).", "r²SCAN single point, with a search for lower states, in our DFT code, 4 runs (80 atoms): 59 to 208 s each on 8 vCPUs (AMD EPYC, Intel Xeon).", "r²SCAN single point of a reference in our DFT code, 2 runs (1 to 2 atoms): 2 to 4 s each on 8 vCPUs (AMD EPYC)."]}